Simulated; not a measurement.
{"formula": "Al3BC3", "space_group": "P6_3cm", "property": "point defect", "of": {"defect": "interstitial C"}, "method": {"name": "HSE06 supercell at one k-point, with the atoms held where r²SCAN left them after a search in PBEsol, and corrected for its size", "program": "VASP 6.6.1, with our DFT code for the band gap and the permittivities, and pydefect 0.10.1 for the correction"}, "notes": ["Charges from +4 to −4 were calculated, in a supercell of 126 atoms whose images lie 10.2 Å apart. There, at one mean-value k-point, away from Γ, VASP relaxed 34 defect structures with PBEsol, and then, with r²SCAN, the best at each charge that the defect held. A relaxation stops, often at its first step in the second functional, once it is predicted to gain under 4 meV more in the first or 8 meV in the second, and that gain is counted. One that runs out of steps may have up to 50 meV left. The size correction (after Kumagai and Oba) uses a static permittivity of 8.8 to 16.7 by axis.", "Each charge's spin was chosen at a k-point that splits degenerate levels, and in PBEsol unless another came close there, so a higher one may be the true one. Only its likeliest places were calculated, so a lower one may have been missed. Only the nearest neighbours are listed, so longer bonds may be left out.", "The remaining notes are on the crystal's structure and ground state.", "The gap in r²SCAN is typically 20 to 30% too narrow, by our tests."], "caution": "Some of these results are doubtful; see the notes after them.", "values": {"host_band_gap_eV": 2.58, "stable_charges": [2, 1, -2], "transition_levels": [{"charges": "+2/+1", "above_valence_band_eV": 0.49, "below_conduction_band_eV": 2.08}, {"charges": "+1/-2", "above_valence_band_eV": 1.12, "below_conduction_band_eV": 1.45}]}, "structure": {"cell": {"a": 5.901, "c": 15.854}, "sites": [["Al", "2a", 0, 0, 0], ["Al", "4b", "1/3", "2/3", 0.0288], ["Al", "6c", 0.3201, 0, 0.1442], ["Al", "6c", 0.3474, 0, 0.8894], ["B", "2a", 0, 0, 0.2767], ["B", "4b", "1/3", "2/3", 0.2608], ["C", "2a", 0, 0, 0.186], ["C", "2a", 0, 0, 0.3665], ["C", "4b", "1/3", "2/3", 0.1702], ["C", "4b", "1/3", "2/3", 0.3512], ["C", "6c", 0.3331, 0, 0.0169]], "relaxed_in": "r²SCAN", "starting_structure": "a calculated one from the Alexandria database"}, "ground_state": {"method": "r²SCAN", "program": "our DFT code", "energy_above_hull_meV_per_atom": 0, "magnetic_order": "none"}, "notes_on_the_results": {"notes": ["VASP then ran HSE06 on seven of the defect's structures and on the perfect cell, with the atoms held. Those are the states that were stable in r²SCAN or might become so, and the hybrid hasn't tested any other charge. The valence-band top is the perfect cell's highest level, moved by r²SCAN's step from its k-point to the true top, and the gap of 2.6 eV is HSE06's by our DFT code.", "As the Fermi level rises through the gap, the defect's charge goes from +2 to +1, then −2. (+2/+1) lies 0.49 eV above the valence-band top and 2.08 eV below the conduction-band bottom. (+1/−2) lies 1.12 eV above the valence-band top and 1.45 eV below the conduction-band bottom. It takes more than one electron at once (negative U), and there the charge 0 lies 0.61 eV higher and −1 lies 0.22 eV higher.", "Counting from the valence-band top, the study from r²SCAN's energies, in the same gap, has (+2/+1) at 0.48 eV; (+1/−2) at 1.28 eV.", "At a charge of +2, it has 1 C at 1.25 Å. At a charge of +1, with one unpaired electron and 61% of the atoms' spin on two C, it has 1 C at 1.31 Å. At a charge of −2, it has 3 B at 1.49 to 1.64 Å and 1 C at 1.70 Å.", "At a charge of +2, HSE06 leaves a force of 0.9 eV/Å, net of any in the perfect cell, on an atom, so that state might gain up to some tenths of an eV by relaxing.", "HSE06 often makes so wide a gap too narrow, by a few tenths of an eV or, in the widest, by over 2 eV, so levels may lie further from one edge or both than is given, and one just inside the true gap may be missed."], "on_the_method": {"known_error": "This sort of defect wasn't checked systematically, but donors' levels deeper than 0.1 eV were 0.3 eV from measured ones on average, and anion vacancies' 0.5 eV."}}, "run_times": {"this_property": ["Our DFT code, r²SCAN single point (42 atoms, 32 k-points): 20 s on 4 vCPUs (Intel Xeon).", "Our DFT code, HSE06 single point with band energies (42 atoms, 32 k-points, bands at 1 k-point): 2.8 min on 16 vCPUs (Intel Xeon).", "Our DFT code, r²SCAN single point with band energies (42 atoms, 50 k-points, bands at 4 k-points): 18 s on 16 vCPUs (Intel Xeon).", "Our DFT code, r²SCAN DFPT Γ-point phonons, permittivity and Born charges with their ground state (42 atoms, 50 k-points, further k-points of its own for the field's response): 4.0 min on 16 vCPUs (Intel Xeon).", "pydefect, finite-size charge corrections, 47 runs: 2 to 13 s each on 4 vCPUs (AMD EPYC), summing to 2.9 min.", "Its runs, timed or not, include those on the perfect crystal, and the semilocal search for the defect's structures."]}}